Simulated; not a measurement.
{"material": "amorphous Si₀.₉Al₀.₁O₀.₄₃N₁.₀₁ on GaN", "family": "amorphous insulators on GaN and silicon carbide", "design": {"channel": "GaN", "host": "Si", "guest": "Al", "share": 0.1, "nitrogen": 0.7}, "what": "one periodic stack of amorphous Si₀.₉Al₀.₁O₀.₄₃N₁.₀₁ and GaN(0001), with two interfaces", "formula": "Al6Ga120H18N182O27Si51", "method": "Quenched from the melt with the learned potential PET-MAD, and partly relaxed in r²SCAN with the channel's inner planes held. The barriers use this stack's line-up, HSE06 edges for the channel, and dielectric-dependent PBE0 edges for the vibrating glass. The channel is two mirrored halves, whose backs are capped with hydrogen and face each other across a gap.", "check_against_measurements": {"summary": "Barriers for holes were compared with 18 photoemission values from three groups, mostly of simple oxides on GaN. A change of insulator within one group's values was 0.63 eV off, against 1.03 eV for predicting no change, but among the metal oxides alone it was hardly better than predicting no change. Barriers for electrons failed the same check (1.6 eV off, no better than no change), and oxynitrides, the interface's own dipole and the other properties are unchecked.", "properties": {"barrier for holes": {"bar": "missed, with an error in a change of 0.63 eV, where 0.5 was allowed and predicting no change gives 1.03", "least_change_taken_as_resolved": "0.65 eV"}}, "failed": {"barrier for electrons": "an error in a change of 1.63 eV, against a bar of 0.50 and 1.60 for predicting no change"}}, "known_limit": "Against 12 measured cases on GaN and SiC, ten of this method's conduction edges were within about 0.8 eV, as often high as low. MgO's was about 3 eV too low, and that of an oxide of Al and Ti 1.5 eV too high. So a change in the barrier for electrons between insulators was no better than predicting none.", "caveats": ["By our own rule, a cell is partly crystallised if its cations' strongest Bragg peak is over half a perfect crystal's. Glassy ones have 0.15 to 0.4 of it, and some lie between.", "The hybrid's gaps of these glasses can miss those of real films by about 2 eV either way. Silica's is 9.9 eV against a measured 8.9 (Afanas'ev and Stesmans, 2000), and MgO's barriers on GaN are 2.3 eV for holes and 0.1 for electrons, against a measured 1.2 and 2.8 (Supardan and colleagues, 2019)."], "against_photoemission": "This very pair wasn't compared. In the check's Si₃N₄ on GaN, the barrier for holes is 0.53 eV above one group's measured value. Nitrogen moves the valence edge, and this design may miss by another amount.", "quench_ps": 13.8, "partly_crystallised": false, "strongest_bragg_peak_of_the_cations": 0.187, "barriers_ev": {"electrons": 2.941, "holes": -0.565}, "r2scan_gap_at_one_k_point_ev": 0.025, "largest_force_left_ev_angstrom": 0.048, "structure_from_learned_potential": {"lattice_angstrom": [[9.567, 5.524, 0.0], [-9.567, 5.524, 0.0], [0.0, 0.0, 46.697]], "sites_fractional": [["Ga", 0.0067, 0.5004, 0.5989], ["Ga", 0.1709, 0.8337, 0.6044], ["Ga", 0.9901, 0.997, 0.6051], ["Ga", 0.1641, 0.3283, 0.5981], ["Ga", 0.332, 0.6611, 0.5993], ["Ga", 0.331, 0.1631, 0.6015], ["Ga", 0.4965, 0.4897, 0.6036], ["Ga", 0.6676, 0.8269, 0.603], ["Ga", 0.5035, 0.9983, 0.5946], ["Ga", 0.663, 0.3232, 0.5991], ["Ga", 0.8314, 0.6529, 0.6058], ["Ga", 0.8326, 0.1613, 0.6021], ["N", 0.1708, 0.6717, 0.5862], ["N", 0.3347, 0.9985, 0.5877], ["N", 0.1627, 0.1574, 0.5872], ["N", 0.3371, 0.4976, 0.5862], ["N", 0.5007, 0.8288, 0.5873], ["N", 0.4952, 0.326, 0.5865], ["N", 0.6675, 0.6589, 0.5893], ["N", 0.8282, 0.9929, 0.5868], ["N", 0.6683, 0.1615, 0.5849], ["N", 0.8341, 0.494, 0.5867], ["N", 0.9984, 0.8286, 0.5916], ["N", 0.9953, 0.3284, 0.5859], ["Ga", 0.1673, 0.6681, 0.545], ["Ga", 0.3319, 0.9999, 0.5451], ["Ga", 0.1653, 0.1644, 0.5457], ["Ga", 0.3349, 0.4995, 0.545], ["Ga", 0.5009, 0.8316, 0.5448], ["Ga", 0.4989, 0.3328, 0.5454], ["Ga", 0.6671, 0.6651, 0.547], ["Ga", 0.833, 0.9992, 0.5459], ["Ga", 0.6687, 0.1676, 0.5439], ["Ga", 0.8338, 0.5004, 0.5454], ["Ga", 0.999, 0.8325, 0.5477], ["Ga", 0.9986, 0.3324, 0.5448], ["N", 0.0, 0.5, 0.5315], ["N", 0.1667, 0.8333, 0.5315], ["N", 0.0, 0.0, 0.5315], ["N", 0.1667, 0.3333, 0.5315], ["N", 0.3333, 0.6667, 0.5315], ["N", 0.3333, 0.1667, 0.5315], ["N", 0.5, 0.5, 0.5315], ["N", 0.6667, 0.8333, 0.5315], ["N", 0.5, 0.0, 0.5315], ["N", 0.6667, 0.3333, 0.5315], ["N", 0.8333, 0.6667, 0.5315], ["N", 0.8333, 0.1667, 0.5315], ["Ga", 0.0, 0.5, 0.4896], ["Ga", 0.1667, 0.8333, 0.4896], ["Ga", 0.0, 0.0, 0.4896], ["Ga", 0.1667, 0.3333, 0.4896], ["Ga", 0.3333, 0.6667, 0.4896], ["Ga", 0.3333, 0.1667, 0.4896], ["Ga", 0.5, 0.5, 0.4896], ["Ga", 0.6667, 0.8333, 0.4896], ["Ga", 0.5, 0.0, 0.4896], ["Ga", 0.6667, 0.3333, 0.4896], ["Ga", 0.8333, 0.6667, 0.4896], ["Ga", 0.8333, 0.1667, 0.4896], ["N", 0.1667, 0.6667, 0.4759], ["N", 0.3333, 1.0, 0.4759], ["N", 0.1667, 0.1667, 0.4759], ["N", 0.3333, 0.5, 0.4759], ["N", 0.5, 0.8333, 0.4759], ["N", 0.5, 0.3333, 0.4759], ["N", 0.6667, 0.6667, 0.4759], ["N", 0.8333, 1.0, 0.4759], ["N", 0.6667, 0.1667, 0.4759], ["N", 0.8333, 0.5, 0.4759], ["N", 0.0, 0.8333, 0.4759], ["N", 1.0, 0.3333, 0.4759], ["Ga", 0.1667, 0.6667, 0.434], ["Ga", 0.3333, 1.0, 0.434], ["Ga", 0.1667, 0.1667, 0.434], ["Ga", 0.3333, 0.5, 0.434], ["Ga", 0.5, 0.8333, 0.434], ["Ga", 0.5, 0.3333, 0.434], ["Ga", 0.6667, 0.6667, 0.434], ["Ga", 0.8333, 1.0, 0.434], ["Ga", 0.6667, 0.1667, 0.434], ["Ga", 0.8333, 0.5, 0.434], ["Ga", 0.0, 0.8333, 0.434], ["Ga", 1.0, 0.3333, 0.434], ["N", 0.0, 0.5, 0.4203], ["N", 0.1667, 0.8333, 0.4203], ["N", 0.0, 0.0, 0.4203], ["N", 0.1667, 0.3333, 0.4203], ["N", 0.3333, 0.6667, 0.4203], ["N", 0.3333, 0.1667, 0.4203], ["N", 0.5, 0.5, 0.4203], ["N", 0.6667, 0.8333, 0.4203], ["N", 0.5, 0.0, 0.4203], ["N", 0.6667, 0.3333, 0.4203], ["N", 0.8333, 0.6667, 0.4203], ["N", 0.8333, 0.1667, 0.4203], ["Ga", 0.0, 0.5, 0.3784], ["Ga", 0.1667, 0.8333, 0.3784], ["Ga", 0.0, 0.0, 0.3784], ["Ga", 0.1667, 0.3333, 0.3784], ["Ga", 0.3333, 0.6667, 0.3784], ["Ga", 0.3333, 0.1667, 0.3784], ["Ga", 0.5, 0.5, 0.3784], ["Ga", 0.6667, 0.8333, 0.3784], ["Ga", 0.5, 0.0, 0.3784], ["Ga", 0.6667, 0.3333, 0.3784], ["Ga", 0.8333, 0.6667, 0.3784], ["Ga", 0.8333, 0.1667, 0.3784], ["N", 0.1667, 0.6667, 0.3647], ["N", 0.3333, 1.0, 0.3647], ["N", 0.1667, 0.1667, 0.3647], ["N", 0.3333, 0.5, 0.3647], ["N", 0.5, 0.8333, 0.3647], ["N", 0.5, 0.3333, 0.3647], ["N", 0.6667, 0.6667, 0.3647], ["N", 0.8333, 1.0, 0.3647], ["N", 0.6667, 0.1667, 0.3647], ["N", 0.8333, 0.5, 0.3647], ["N", 0.0, 0.8333, 0.3647], ["N", 1.0, 0.3333, 0.3647], ["H", 0.3333, 1.0, 0.3428], ["H", 0.1667, 0.1667, 0.3428], ["H", 0.3333, 0.5, 0.3428], ["H", 0.5, 0.8333, 0.3428], ["H", 0.6667, 0.6667, 0.3428], ["H", 0.6667, 0.1667, 0.3428], ["H", 0.8333, 0.5, 0.3428], ["H", 0.0, 0.8333, 0.3428], ["H", 1.0, 0.3333, 0.3428], ["Ga", 0.9999, 0.512, 0.0022], ["Ga", 0.1707, 0.8466, 0.9998], ["Ga", 0.0138, 0.0082, 0.0008], ["Ga", 0.1811, 0.3424, 0.9973], ["Ga", 0.3341, 0.6787, 0.0042], ["Ga", 0.3411, 0.1804, 0.9965], ["Ga", 0.5075, 0.5247, 0.0002], ["Ga", 0.6811, 0.85, 0.001], ["Ga", 0.4994, 0.0076, 0.9963], ["Ga", 0.6659, 0.3425, 0.9988], ["Ga", 0.8324, 0.6759, 0.0006], ["Ga", 0.8376, 0.1774, 0.0074], ["N", 0.1668, 0.678, 0.0148], ["N", 0.3389, 0.0134, 0.0127], ["N", 0.1768, 0.1781, 0.0133], ["N", 0.3336, 0.5109, 0.0149], ["N", 0.5069, 0.8466, 0.0121], ["N", 0.5015, 0.3479, 0.0119], ["N", 0.6736, 0.6818, 0.0163], ["N", 0.8485, 0.0174, 0.0155], ["N", 0.6666, 0.1732, 0.0125], ["N", 0.8318, 0.505, 0.0145], ["N", 0.0023, 0.8383, 0.0142], ["N", 0.0096, 0.3452, 0.0107], ["Ga", 0.1665, 0.6688, 0.0566], ["Ga", 0.3341, 0.0023, 0.0548], ["Ga", 0.1689, 0.1683, 0.0552], ["Ga", 0.3337, 0.5006, 0.0561], ["Ga", 0.5022, 0.8362, 0.0554], ["Ga", 0.4992, 0.3348, 0.0546], ["Ga", 0.6675, 0.6678, 0.0567], ["Ga", 0.8353, 0.0001, 0.057], ["Ga", 0.664, 0.1669, 0.0559], ["Ga", 0.832, 0.5006, 0.0559], ["Ga", 0.9999, 0.8332, 0.0559], ["Ga", 0.0039, 0.3363, 0.056], ["N", 0.0, 0.5, 0.0693], ["N", 0.1667, 0.8333, 0.0693], ["N", 0.0, 0.0, 0.0693], ["N", 0.1667, 0.3333, 0.0693], ["N", 0.3333, 0.6667, 0.0693], ["N", 0.3333, 0.1667, 0.0693], ["N", 0.5, 0.5, 0.0693], ["N", 0.6667, 0.8333, 0.0693], ["N", 0.5, 0.0, 0.0693], ["N", 0.6667, 0.3333, 0.0693], ["N", 0.8333, 0.6667, 0.0693], ["N", 0.8333, 0.1667, 0.0693], ["Ga", 0.0, 0.5, 0.1112], ["Ga", 0.1667, 0.8333, 0.1112], ["Ga", 0.0, 0.0, 0.1112], ["Ga", 0.1667, 0.3333, 0.1112], ["Ga", 0.3333, 0.6667, 0.1112], ["Ga", 0.3333, 0.1667, 0.1112], ["Ga", 0.5, 0.5, 0.1112], ["Ga", 0.6667, 0.8333, 0.1112], ["Ga", 0.5, 0.0, 0.1112], ["Ga", 0.6667, 0.3333, 0.1112], ["Ga", 0.8333, 0.6667, 0.1112], ["Ga", 0.8333, 0.1667, 0.1112], ["N", 0.1667, 0.6667, 0.1249], ["N", 0.3333, 1.0, 0.1249], ["N", 0.1667, 0.1667, 0.1249], ["N", 0.3333, 0.5, 0.1249], ["N", 0.5, 0.8333, 0.1249], ["N", 0.5, 0.3333, 0.1249], ["N", 0.6667, 0.6667, 0.1249], ["N", 0.8333, 1.0, 0.1249], ["N", 0.6667, 0.1667, 0.1249], ["N", 0.8333, 0.5, 0.1249], ["N", 0.0, 0.8333, 0.1249], ["N", 1.0, 0.3333, 0.1249], ["Ga", 0.1667, 0.6667, 0.1669], ["Ga", 0.3333, 1.0, 0.1669], ["Ga", 0.1667, 0.1667, 0.1669], ["Ga", 0.3333, 0.5, 0.1669], ["Ga", 0.5, 0.8333, 0.1669], ["Ga", 0.5, 0.3333, 0.1669], ["Ga", 0.6667, 0.6667, 0.1669], ["Ga", 0.8333, 1.0, 0.1669], ["Ga", 0.6667, 0.1667, 0.1669], ["Ga", 0.8333, 0.5, 0.1669], ["Ga", 0.0, 0.8333, 0.1669], ["Ga", 1.0, 0.3333, 0.1669], ["N", 0.0, 0.5, 0.1806], ["N", 0.1667, 0.8333, 0.1806], ["N", 0.0, 0.0, 0.1806], ["N", 0.1667, 0.3333, 0.1806], ["N", 0.3333, 0.6667, 0.1806], ["N", 0.3333, 0.1667, 0.1806], ["N", 0.5, 0.5, 0.1806], ["N", 0.6667, 0.8333, 0.1806], ["N", 0.5, 0.0, 0.1806], ["N", 0.6667, 0.3333, 0.1806], ["N", 0.8333, 0.6667, 0.1806], ["N", 0.8333, 0.1667, 0.1806], ["Ga", 0.0, 0.5, 0.2225], ["Ga", 0.1667, 0.8333, 0.2225], ["Ga", 0.0, 0.0, 0.2225], ["Ga", 0.1667, 0.3333, 0.2225], ["Ga", 0.3333, 0.6667, 0.2225], ["Ga", 0.3333, 0.1667, 0.2225], ["Ga", 0.5, 0.5, 0.2225], ["Ga", 0.6667, 0.8333, 0.2225], ["Ga", 0.5, 0.0, 0.2225], ["Ga", 0.6667, 0.3333, 0.2225], ["Ga", 0.8333, 0.6667, 0.2225], ["Ga", 0.8333, 0.1667, 0.2225], ["N", 0.1667, 0.6667, 0.2362], ["N", 0.3333, 1.0, 0.2362], ["N", 0.1667, 0.1667, 0.2362], ["N", 0.3333, 0.5, 0.2362], ["N", 0.5, 0.8333, 0.2362], ["N", 0.5, 0.3333, 0.2362], ["N", 0.6667, 0.6667, 0.2362], ["N", 0.8333, 1.0, 0.2362], ["N", 0.6667, 0.1667, 0.2362], ["N", 0.8333, 0.5, 0.2362], ["N", 0.0, 0.8333, 0.2362], ["N", 1.0, 0.3333, 0.2362], ["H", 0.3333, 1.0, 0.258], ["H", 0.1667, 0.1667, 0.258], ["H", 0.3333, 0.5, 0.258], ["H", 0.5, 0.8333, 0.258], ["H", 0.6667, 0.6667, 0.258], ["H", 0.6667, 0.1667, 0.258], ["H", 0.8333, 0.5, 0.258], ["H", 0.0, 0.8333, 0.258], ["H", 1.0, 0.3333, 0.258], ["N", 0.8826, 0.3269, 0.7662], ["Al", 0.5177, 0.573, 0.904], ["Si", 0.3533, 0.5568, 0.9519], ["N", 0.6749, 0.3552, 0.9585], ["Si", 0.1958, 0.9993, 0.9426], ["Si", 0.1892, 0.8397, 0.8902], ["Si", 0.2071, 0.3601, 0.7076], ["N", 0.8375, 0.3757, 0.6785], ["N", 0.472, 0.3951, 0.8243], ["N", 0.2753, 0.2919, 0.6848], ["N", 0.2588, 0.3812, 0.9591], ["O", 0.6251, 0.9615, 0.9271], ["Si", 0.6684, 0.1071, 0.8175], ["O", 0.3276, 0.6779, 0.7239], ["N", 0.3484, 0.4481, 0.7319], ["N", 0.5125, 0.4569, 0.6426], ["Al", 0.1481, 0.181, 0.6551], ["N", 0.0357, 0.5485, 0.7256], ["Si", 0.8955, 0.7564, 0.8541], ["N", 0.7623, 0.5429, 0.7384], ["N", 0.8521, 0.8798, 0.8447], ["Si", 0.3072, 0.298, 0.9334], ["Si", 0.7262, 0.1808, 0.7564], ["Si", 0.5001, 0.732, 0.6601], ["N", 0.7825, 0.2788, 0.8245], ["N", 0.8076, 0.7623, 0.786], ["Si", 0.7288, 0.2317, 0.6592], ["Si", 0.6317, 0.3711, 0.7238], ["Si", 0.2352, 0.1239, 0.881], ["Si", 0.2034, 0.5505, 0.7956], ["N", 0.0112, 0.7954, 0.8254], ["N", 0.0568, 0.5329, 0.6395], ["N", 0.2785, 0.2597, 0.7838], ["O", 0.701, 0.9635, 0.875], ["N", 0.1273, 0.6575, 0.911], ["N", 0.2064, 0.5053, 0.8649], ["Si", 0.6483, 0.4334, 0.6548], ["O", 0.5238, 0.5103, 0.772], ["O", 0.2609, 0.6398, 0.9618], ["Si", 0.6648, 0.918, 0.7245], ["O", 0.6179, 0.1154, 0.7837], ["N", 0.4747, 0.6041, 0.6851], ["Si", 0.3664, 0.5949, 0.8498], ["Si", 0.7153, 0.9197, 0.9062], ["N", 0.8985, 0.049, 0.9147], ["N", 0.1769, 0.4756, 0.6879], ["O", 0.6199, 0.1256, 0.682], ["N", 0.4823, 0.4007, 0.9229], ["N", 0.0418, 0.2708, 0.7245], ["Si", 0.2736, 0.7532, 0.6607], ["O", 0.3573, 0.5758, 0.9171], ["N", 0.1629, 0.336, 0.6372], ["O", 0.252, 0.7164, 0.7887], ["Si", 0.1853, 0.619, 0.704], ["Si", 0.906, 0.0997, 0.7213], ["Al", 0.8422, 0.0424, 0.8507], ["O", 0.6277, 0.3508, 0.8622], ["Si", 0.917, 0.9865, 0.9455], ["Si", 0.4182, 0.9006, 0.8626], ["N", 0.1936, 0.2266, 0.9032], ["O", 0.1119, 0.9877, 0.6818], ["N", 0.6374, 0.2881, 0.6381], ["Si", 0.0236, 0.4007, 0.7443], ["Si", 0.5337, 0.2811, 0.9344], ["Si", 0.3845, 0.3513, 0.7566], ["Si", 0.9126, 0.5066, 0.6567], ["N", 0.8576, 0.5272, 0.8048], ["Si", 0.0285, 0.2182, 0.8987], ["O", 0.0556, 0.3585, 0.9159], ["N", 0.7754, 0.0622, 0.7456], ["N", 0.6602, 0.8314, 0.6437], ["N", 0.4463, 0.8475, 0.6712], ["Al", 0.797, 0.4457, 0.8424], ["O", 0.9829, 0.5576, 0.9617], ["O", 0.1617, 0.4732, 0.7647], ["N", 0.2251, 0.8611, 0.6448], ["N", 0.2519, 0.8761, 0.8555], ["O", 0.2715, 0.1216, 0.6416], ["O", 0.3256, 0.9395, 0.7501], ["N", 0.774, 0.8829, 0.9646], ["Si", 0.539, 0.1875, 0.8737], ["N", 0.3824, 0.8974, 0.8995], ["N", 0.0372, 0.7346, 0.767], ["O", 0.43, 0.7656, 0.8526], ["N", 0.8162, 0.5773, 0.645], ["N", 0.9657, 0.0355, 0.6439], ["N", 0.7548, 0.5921, 0.8526], ["O", 0.5313, 0.9424, 0.7226], ["Si", 0.2178, 0.8325, 0.7745], ["O", 0.19, 0.0496, 0.7342], ["Si", 0.059, 0.9397, 0.7149], ["N", 0.9811, 0.2233, 0.8638], ["N", 0.9971, 0.7515, 0.8826], ["N", 0.671, 0.7454, 0.9143], ["Si", 0.8949, 0.3951, 0.7997], ["O", 0.9989, 0.772, 0.7139], ["O", 0.4725, 0.0125, 0.9578], ["N", 0.4822, 0.5495, 0.8667], ["N", 0.0661, 0.0209, 0.9598], ["N", 0.6046, 0.7456, 0.7356], ["N", 0.5658, 0.1771, 0.9107], ["N", 0.3266, 0.644, 0.6407], ["Al", 0.6942, 0.6593, 0.7553], ["Si", 0.173, 0.4767, 0.6515], ["Si", 0.5812, 0.4822, 0.8532], ["N", 0.3374, 0.5469, 0.8133], ["N", 0.7379, 0.9958, 0.8165], ["Si", 0.4815, 0.5378, 0.8047], ["N", 0.3455, 0.1724, 0.9519], ["O", 0.6756, 0.2517, 0.7314], ["N", 0.5423, 0.0672, 0.8491], ["O", 0.3993, 0.1997, 0.877], ["Si", 0.1404, 0.6853, 0.9472], ["N", 0.0565, 0.4459, 0.8153], ["N", 0.1896, 0.9855, 0.9059], ["Si", 0.6861, 0.7175, 0.9496], ["Si", 0.8101, 0.5155, 0.9482], ["N", 0.5844, 0.4067, 0.6902], ["O", 0.596, 0.6932, 0.8156], ["N", 0.7837, 0.1325, 0.6411], ["Si", 0.039, 0.4017, 0.8515], ["Si", 0.9481, 0.6374, 0.7363], ["Si", 0.3474, 0.0784, 0.7313], ["N", 0.5177, 0.6285, 0.9654], ["Si", 0.443, 0.6246, 0.7209], ["Si", 0.2514, 0.9999, 0.666], ["Si", 0.5072, 0.0066, 0.9239], ["Si", 0.4463, 0.4328, 0.677], ["Si", 0.8012, 0.9964, 0.6566], ["N", 0.7834, 0.9986, 0.694], ["O", 0.2521, 0.9516, 0.7992], ["Si", 0.9222, 0.701, 0.7954], ["N", 0.3586, 0.0238, 0.6956], ["O", 0.8314, 0.5142, 0.9146], ["N", 0.1757, 0.845, 0.9583], ["Si", 0.1779, 0.9299, 0.8299], ["N", 0.4571, 0.2616, 0.7399], ["N", 0.2094, 0.1022, 0.8411], ["N", 0.9429, 0.4705, 0.8671], ["Al", 0.1836, 0.5211, 0.9018], ["Si", 0.7504, 0.8402, 0.8131], ["Si", 0.3148, 0.2436, 0.8167], ["O", 0.9493, 0.9799, 0.7273], ["Si", 0.9603, 0.5876, 0.8916], ["Si", 0.4916, 0.9859, 0.6926], ["N", 0.7877, 0.6466, 0.9607]]}, "structure_after_r2scan": {"lattice_angstrom": [[9.567, 5.524, 0.0], [-9.567, 5.524, 0.0], [0.0, 0.0, 46.697]], "sites_fractional": [["Ga", 0.0044, 0.4968, 0.5987], ["Ga", 0.1694, 0.8299, 0.6043], ["Ga", 0.9889, 0.9944, 0.6046], ["Ga", 0.1627, 0.3256, 0.5981], ["Ga", 0.3299, 0.6579, 0.5995], ["Ga", 0.3289, 0.1595, 0.6013], ["Ga", 0.4951, 0.4866, 0.6036], ["Ga", 0.6653, 0.8236, 0.6027], ["Ga", 0.5015, 0.996, 0.5948], ["Ga", 0.6622, 0.3209, 0.599], ["Ga", 0.8294, 0.6493, 0.6057], ["Ga", 0.8299, 0.1576, 0.6017], ["N", 0.1693, 0.6686, 0.5863], ["N", 0.3325, 0.9955, 0.5876], ["N", 0.161, 0.1546, 0.5872], ["N", 0.3356, 0.495, 0.5864], ["N", 0.4986, 0.8263, 0.5875], ["N", 0.4941, 0.3231, 0.5866], ["N", 0.666, 0.656, 0.5894], ["N", 0.8267, 0.9902, 0.5868], ["N", 0.6669, 0.1589, 0.5849], ["N", 0.8331, 0.4919, 0.5866], ["N", 0.997, 0.8258, 0.5917], ["N", 0.9938, 0.3252, 0.5858], ["Ga", 0.1672, 0.6679, 0.5451], ["Ga", 0.3317, 0.9997, 0.5452], ["Ga", 0.1653, 0.1642, 0.5457], ["Ga", 0.3347, 0.4993, 0.5452], ["Ga", 0.5006, 0.8313, 0.545], ["Ga", 0.4986, 0.3325, 0.5454], ["Ga", 0.6671, 0.6646, 0.547], ["Ga", 0.8329, 0.9989, 0.5458], ["Ga", 0.6684, 0.1673, 0.544], ["Ga", 0.8336, 0.5001, 0.5455], ["Ga", 0.9987, 0.832, 0.5477], ["Ga", 0.9984, 0.332, 0.5448], ["N", 0.0, 0.5, 0.5315], ["N", 0.1667, 0.8333, 0.5315], ["N", 0.0, 0.0, 0.5315], ["N", 0.1667, 0.3333, 0.5315], ["N", 0.3333, 0.6667, 0.5315], ["N", 0.3333, 0.1667, 0.5315], ["N", 0.5, 0.5, 0.5315], ["N", 0.6667, 0.8333, 0.5315], ["N", 0.5, 0.0, 0.5315], ["N", 0.6667, 0.3333, 0.5315], ["N", 0.8333, 0.6667, 0.5315], ["N", 0.8333, 0.1667, 0.5315], ["Ga", 0.0, 0.5, 0.4896], ["Ga", 0.1667, 0.8333, 0.4896], ["Ga", 0.0, 0.0, 0.4896], ["Ga", 0.1667, 0.3333, 0.4896], ["Ga", 0.3333, 0.6667, 0.4896], ["Ga", 0.3333, 0.1667, 0.4896], ["Ga", 0.5, 0.5, 0.4896], ["Ga", 0.6667, 0.8333, 0.4896], ["Ga", 0.5, 0.0, 0.4896], ["Ga", 0.6667, 0.3333, 0.4896], ["Ga", 0.8333, 0.6667, 0.4896], ["Ga", 0.8333, 0.1667, 0.4896], ["N", 0.1667, 0.6667, 0.4759], ["N", 0.3333, 1.0, 0.4759], ["N", 0.1667, 0.1667, 0.4759], ["N", 0.3333, 0.5, 0.4759], ["N", 0.5, 0.8333, 0.4759], ["N", 0.5, 0.3333, 0.4759], ["N", 0.6667, 0.6667, 0.4759], ["N", 0.8333, 1.0, 0.4759], ["N", 0.6667, 0.1667, 0.4759], ["N", 0.8333, 0.5, 0.4759], ["N", 0.0, 0.8333, 0.4759], ["N", 1.0, 0.3333, 0.4759], ["Ga", 0.1667, 0.6667, 0.434], ["Ga", 0.3333, 1.0, 0.434], ["Ga", 0.1667, 0.1667, 0.434], ["Ga", 0.3333, 0.5, 0.434], ["Ga", 0.5, 0.8333, 0.434], ["Ga", 0.5, 0.3333, 0.434], ["Ga", 0.6667, 0.6667, 0.434], ["Ga", 0.8333, 1.0, 0.434], ["Ga", 0.6667, 0.1667, 0.434], ["Ga", 0.8333, 0.5, 0.434], ["Ga", 0.0, 0.8333, 0.434], ["Ga", 1.0, 0.3333, 0.434], ["N", 0.0, 0.5, 0.4203], ["N", 0.1667, 0.8333, 0.4203], ["N", 0.0, 0.0, 0.4203], ["N", 0.1667, 0.3333, 0.4203], ["N", 0.3333, 0.6667, 0.4203], ["N", 0.3333, 0.1667, 0.4203], ["N", 0.5, 0.5, 0.4203], ["N", 0.6667, 0.8333, 0.4203], ["N", 0.5, 0.0, 0.4203], ["N", 0.6667, 0.3333, 0.4203], ["N", 0.8333, 0.6667, 0.4203], ["N", 0.8333, 0.1667, 0.4203], ["Ga", 0.0, 0.5, 0.3784], ["Ga", 0.1667, 0.8333, 0.3784], ["Ga", 0.0, 0.0, 0.3784], ["Ga", 0.1667, 0.3333, 0.3784], ["Ga", 0.3333, 0.6667, 0.3784], ["Ga", 0.3333, 0.1667, 0.3784], ["Ga", 0.5, 0.5, 0.3784], ["Ga", 0.6667, 0.8333, 0.3784], ["Ga", 0.5, 0.0, 0.3784], ["Ga", 0.6667, 0.3333, 0.3784], ["Ga", 0.8333, 0.6667, 0.3784], ["Ga", 0.8333, 0.1667, 0.3784], ["N", 0.1667, 0.6667, 0.3647], ["N", 0.3333, 1.0, 0.3647], ["N", 0.1667, 0.1667, 0.3647], ["N", 0.3333, 0.5, 0.3647], ["N", 0.5, 0.8333, 0.3647], ["N", 0.5, 0.3333, 0.3647], ["N", 0.6667, 0.6667, 0.3647], ["N", 0.8333, 1.0, 0.3647], ["N", 0.6667, 0.1667, 0.3647], ["N", 0.8333, 0.5, 0.3647], ["N", 0.0, 0.8333, 0.3647], ["N", 1.0, 0.3333, 0.3647], ["H", 0.3333, 1.0, 0.3428], ["H", 0.1667, 0.1667, 0.3428], ["H", 0.3333, 0.5, 0.3428], ["H", 0.5, 0.8333, 0.3428], ["H", 0.6667, 0.6667, 0.3428], ["H", 0.6667, 0.1667, 0.3428], ["H", 0.8333, 0.5, 0.3428], ["H", 0.0, 0.8333, 0.3428], ["H", 1.0, 0.3333, 0.3428], ["Ga", 0.9979, 0.508, 0.002], ["Ga", 0.1684, 0.8414, 0.9994], ["Ga", 0.0115, 0.0033, 0.0003], ["Ga", 0.1795, 0.3376, 0.9973], ["Ga", 0.3325, 0.6741, 0.0033], ["Ga", 0.3383, 0.1751, 0.9959], ["Ga", 0.5047, 0.5197, 0.0003], ["Ga", 0.6787, 0.8446, 0.0005], ["Ga", 0.4972, 0.0033, 0.9962], ["Ga", 0.6634, 0.3382, 0.9987], ["Ga", 0.8299, 0.6712, 0.0001], ["Ga", 0.8355, 0.1735, 0.0065], ["N", 0.1656, 0.674, 0.0147], ["N", 0.3362, 0.0087, 0.0127], ["N", 0.1743, 0.1733, 0.0133], ["N", 0.3313, 0.5068, 0.015], ["N", 0.5052, 0.8422, 0.0121], ["N", 0.4987, 0.3434, 0.012], ["N", 0.6717, 0.6775, 0.0163], ["N", 0.8463, 0.0135, 0.0151], ["N", 0.6647, 0.1692, 0.0126], ["N", 0.8303, 0.5015, 0.0145], ["N", 0.0002, 0.8337, 0.0142], ["N", 0.0076, 0.3417, 0.0111], ["Ga", 0.1665, 0.6686, 0.0563], ["Ga", 0.3337, 0.0019, 0.0546], ["Ga", 0.1688, 0.1679, 0.055], ["Ga", 0.3333, 0.5003, 0.056], ["Ga", 0.5017, 0.8356, 0.055], ["Ga", 0.4985, 0.3342, 0.0544], ["Ga", 0.6673, 0.6673, 0.0565], ["Ga", 0.8353, 0.0, 0.0566], ["Ga", 0.6638, 0.1665, 0.0556], ["Ga", 0.8317, 0.5003, 0.0558], ["Ga", 0.9996, 0.8326, 0.0556], ["Ga", 0.0036, 0.3359, 0.0556], ["N", 0.0, 0.5, 0.0693], ["N", 0.1667, 0.8333, 0.0693], ["N", 0.0, 0.0, 0.0693], ["N", 0.1667, 0.3333, 0.0693], ["N", 0.3333, 0.6667, 0.0693], ["N", 0.3333, 0.1667, 0.0693], ["N", 0.5, 0.5, 0.0693], ["N", 0.6667, 0.8333, 0.0693], ["N", 0.5, 0.0, 0.0693], ["N", 0.6667, 0.3333, 0.0693], ["N", 0.8333, 0.6667, 0.0693], ["N", 0.8333, 0.1667, 0.0693], ["Ga", 0.0, 0.5, 0.1112], ["Ga", 0.1667, 0.8333, 0.1112], ["Ga", 0.0, 0.0, 0.1112], ["Ga", 0.1667, 0.3333, 0.1112], ["Ga", 0.3333, 0.6667, 0.1112], ["Ga", 0.3333, 0.1667, 0.1112], ["Ga", 0.5, 0.5, 0.1112], ["Ga", 0.6667, 0.8333, 0.1112], ["Ga", 0.5, 0.0, 0.1112], ["Ga", 0.6667, 0.3333, 0.1112], ["Ga", 0.8333, 0.6667, 0.1112], ["Ga", 0.8333, 0.1667, 0.1112], ["N", 0.1667, 0.6667, 0.1249], ["N", 0.3333, 1.0, 0.1249], ["N", 0.1667, 0.1667, 0.1249], ["N", 0.3333, 0.5, 0.1249], ["N", 0.5, 0.8333, 0.1249], ["N", 0.5, 0.3333, 0.1249], ["N", 0.6667, 0.6667, 0.1249], ["N", 0.8333, 1.0, 0.1249], ["N", 0.6667, 0.1667, 0.1249], ["N", 0.8333, 0.5, 0.1249], ["N", 0.0, 0.8333, 0.1249], ["N", 1.0, 0.3333, 0.1249], ["Ga", 0.1667, 0.6667, 0.1669], ["Ga", 0.3333, 1.0, 0.1669], ["Ga", 0.1667, 0.1667, 0.1669], ["Ga", 0.3333, 0.5, 0.1669], ["Ga", 0.5, 0.8333, 0.1669], ["Ga", 0.5, 0.3333, 0.1669], ["Ga", 0.6667, 0.6667, 0.1669], ["Ga", 0.8333, 1.0, 0.1669], ["Ga", 0.6667, 0.1667, 0.1669], ["Ga", 0.8333, 0.5, 0.1669], ["Ga", 0.0, 0.8333, 0.1669], ["Ga", 1.0, 0.3333, 0.1669], ["N", 0.0, 0.5, 0.1806], ["N", 0.1667, 0.8333, 0.1806], ["N", 0.0, 0.0, 0.1806], ["N", 0.1667, 0.3333, 0.1806], ["N", 0.3333, 0.6667, 0.1806], ["N", 0.3333, 0.1667, 0.1806], ["N", 0.5, 0.5, 0.1806], ["N", 0.6667, 0.8333, 0.1806], ["N", 0.5, 0.0, 0.1806], ["N", 0.6667, 0.3333, 0.1806], ["N", 0.8333, 0.6667, 0.1806], ["N", 0.8333, 0.1667, 0.1806], ["Ga", 0.0, 0.5, 0.2225], ["Ga", 0.1667, 0.8333, 0.2225], ["Ga", 0.0, 0.0, 0.2225], ["Ga", 0.1667, 0.3333, 0.2225], ["Ga", 0.3333, 0.6667, 0.2225], ["Ga", 0.3333, 0.1667, 0.2225], ["Ga", 0.5, 0.5, 0.2225], ["Ga", 0.6667, 0.8333, 0.2225], ["Ga", 0.5, 0.0, 0.2225], ["Ga", 0.6667, 0.3333, 0.2225], ["Ga", 0.8333, 0.6667, 0.2225], ["Ga", 0.8333, 0.1667, 0.2225], ["N", 0.1667, 0.6667, 0.2362], ["N", 0.3333, 1.0, 0.2362], ["N", 0.1667, 0.1667, 0.2362], ["N", 0.3333, 0.5, 0.2362], ["N", 0.5, 0.8333, 0.2362], ["N", 0.5, 0.3333, 0.2362], ["N", 0.6667, 0.6667, 0.2362], ["N", 0.8333, 1.0, 0.2362], ["N", 0.6667, 0.1667, 0.2362], ["N", 0.8333, 0.5, 0.2362], ["N", 0.0, 0.8333, 0.2362], ["N", 1.0, 0.3333, 0.2362], ["H", 0.3333, 1.0, 0.258], ["H", 0.1667, 0.1667, 0.258], ["H", 0.3333, 0.5, 0.258], ["H", 0.5, 0.8333, 0.258], ["H", 0.6667, 0.6667, 0.258], ["H", 0.6667, 0.1667, 0.258], ["H", 0.8333, 0.5, 0.258], ["H", 0.0, 0.8333, 0.258], ["H", 1.0, 0.3333, 0.258], ["N", 0.8781, 0.3152, 0.7666], ["Al", 0.5124, 0.562, 0.9035], ["Si", 0.3486, 0.5468, 0.9516], ["N", 0.6708, 0.3462, 0.9586], ["Si", 0.1916, 0.9893, 0.9421], ["Si", 0.1831, 0.8273, 0.8902], ["Si", 0.2028, 0.3517, 0.7077], ["N", 0.8378, 0.3687, 0.6784], ["N", 0.469, 0.3823, 0.824], ["N", 0.2727, 0.2849, 0.6848], ["N", 0.2548, 0.3718, 0.9592], ["O", 0.6214, 0.9518, 0.9281], ["Si", 0.661, 0.0943, 0.8174], ["O", 0.3237, 0.67, 0.7241], ["N", 0.3442, 0.4394, 0.732], ["N", 0.5093, 0.4515, 0.6426], ["Al", 0.1473, 0.1751, 0.6555], ["N", 0.031, 0.5389, 0.726], ["Si", 0.8899, 0.7435, 0.8543], ["N", 0.7585, 0.5347, 0.7387], ["N", 0.8443, 0.8658, 0.8454], ["Si", 0.3017, 0.2873, 0.933], ["Si", 0.7218, 0.1706, 0.7566], ["Si", 0.4958, 0.7241, 0.6604], ["N", 0.7749, 0.2672, 0.8242], ["N", 0.8039, 0.7527, 0.7863], ["Si", 0.7263, 0.2256, 0.6592], ["Si", 0.6278, 0.3622, 0.7241], ["Si", 0.2303, 0.1124, 0.8806], ["Si", 0.1989, 0.5386, 0.7956], ["N", 0.0061, 0.7838, 0.8258], ["N", 0.0524, 0.5236, 0.6391], ["N", 0.2743, 0.2503, 0.7836], ["O", 0.6941, 0.9547, 0.8756], ["N", 0.1224, 0.645, 0.9111], ["N", 0.2011, 0.4899, 0.865], ["Si", 0.6452, 0.429, 0.655], ["O", 0.52, 0.5002, 0.7718], ["O", 0.2566, 0.6299, 0.9621], ["Si", 0.6597, 0.9091, 0.7248], ["O", 0.6122, 0.1027, 0.7838], ["N", 0.4714, 0.5973, 0.6855], ["Si", 0.361, 0.5809, 0.8498], ["Si", 0.7095, 0.9099, 0.9065], ["N", 0.8931, 0.0383, 0.9149], ["N", 0.1727, 0.4672, 0.6879], ["O", 0.6145, 0.1199, 0.6815], ["N", 0.4776, 0.3912, 0.9233], ["N", 0.0366, 0.2612, 0.7243], ["Si", 0.2702, 0.7465, 0.6614], ["O", 0.3515, 0.5642, 0.9171], ["N", 0.1586, 0.3278, 0.6372], ["O", 0.2465, 0.7042, 0.7888], ["Si", 0.1806, 0.6096, 0.7045], ["Si", 0.9019, 0.0898, 0.7217], ["Al", 0.8345, 0.0285, 0.8509], ["O", 0.6226, 0.3381, 0.8623], ["Si", 0.9131, 0.9749, 0.9452], ["Si", 0.4125, 0.8875, 0.863], ["N", 0.1884, 0.2149, 0.9032], ["O", 0.1072, 0.9805, 0.6815], ["N", 0.638, 0.2846, 0.6381], ["Si", 0.0185, 0.3905, 0.7444], ["Si", 0.5295, 0.2711, 0.9342], ["Si", 0.3806, 0.3414, 0.7564], ["Si", 0.9104, 0.5004, 0.6564], ["N", 0.8595, 0.5189, 0.8053], ["Si", 0.0233, 0.2067, 0.8985], ["O", 0.05, 0.3458, 0.9163], ["N", 0.7709, 0.0523, 0.7458], ["N", 0.6568, 0.825, 0.6437], ["N", 0.4443, 0.842, 0.6709], ["Al", 0.7928, 0.4329, 0.8428], ["O", 0.9789, 0.5487, 0.9618], ["O", 0.1567, 0.4613, 0.7648], ["N", 0.2211, 0.8532, 0.6448], ["N", 0.2467, 0.8628, 0.8557], ["O", 0.2664, 0.1129, 0.6413], ["O", 0.3203, 0.9291, 0.7501], ["N", 0.7714, 0.8724, 0.9648], ["Si", 0.5341, 0.1755, 0.8738], ["N", 0.3776, 0.8857, 0.9001], ["N", 0.0331, 0.7266, 0.7671], ["O", 0.4229, 0.7511, 0.8536], ["N", 0.8141, 0.5714, 0.645], ["N", 0.9623, 0.0313, 0.6439], ["N", 0.7502, 0.5785, 0.8526], ["O", 0.528, 0.9358, 0.7225], ["Si", 0.2137, 0.8215, 0.7745], ["O", 0.1858, 0.0406, 0.7339], ["Si", 0.0551, 0.9304, 0.7147], ["N", 0.9741, 0.2094, 0.8638], ["N", 0.9918, 0.7388, 0.8828], ["N", 0.6641, 0.7352, 0.9144], ["Si", 0.8909, 0.3827, 0.7998], ["O", 0.9973, 0.7632, 0.7137], ["O", 0.4671, 0.0032, 0.9581], ["N", 0.4762, 0.5345, 0.8666], ["N", 0.0625, 0.0116, 0.9598], ["N", 0.6, 0.737, 0.7359], ["N", 0.5618, 0.1664, 0.911], ["N", 0.3228, 0.6367, 0.641], ["Al", 0.6897, 0.6509, 0.7553], ["Si", 0.1688, 0.4691, 0.6516], ["Si", 0.5761, 0.4684, 0.8529], ["N", 0.3328, 0.5345, 0.8133], ["N", 0.7295, 0.9814, 0.8171], ["Si", 0.4763, 0.5244, 0.8044], ["N", 0.3408, 0.1628, 0.9521], ["O", 0.6726, 0.243, 0.7317], ["N", 0.5359, 0.0546, 0.8494], ["O", 0.3952, 0.1886, 0.878], ["Si", 0.1361, 0.6754, 0.9469], ["N", 0.0515, 0.4339, 0.8155], ["N", 0.183, 0.9736, 0.9057], ["Si", 0.6808, 0.7077, 0.9495], ["Si", 0.8055, 0.5056, 0.948], ["N", 0.5816, 0.4001, 0.6903], ["O", 0.5913, 0.679, 0.816], ["N", 0.7794, 0.1239, 0.641], ["Si", 0.0341, 0.3882, 0.8516], ["Si", 0.9446, 0.6286, 0.7363], ["Si", 0.343, 0.0689, 0.7314], ["N", 0.5128, 0.6198, 0.9657], ["Si", 0.4383, 0.6165, 0.7213], ["Si", 0.2469, 0.9919, 0.6659], ["Si", 0.5027, 0.9959, 0.924], ["Si", 0.4433, 0.4265, 0.6772], ["Si", 0.7958, 0.9879, 0.6572], ["N", 0.7787, 0.9908, 0.6942], ["O", 0.2482, 0.9392, 0.7996], ["Si", 0.9184, 0.692, 0.7954], ["N", 0.3536, 0.0149, 0.6956], ["O", 0.8262, 0.5025, 0.9146], ["N", 0.1709, 0.835, 0.9582], ["Si", 0.1737, 0.9176, 0.8301], ["N", 0.4529, 0.2519, 0.7397], ["N", 0.2068, 0.0906, 0.8411], ["N", 0.9374, 0.456, 0.8675], ["Al", 0.1766, 0.5078, 0.9017], ["Si", 0.7441, 0.8267, 0.8136], ["Si", 0.3114, 0.2314, 0.8163], ["O", 0.9447, 0.9695, 0.7271], ["Si", 0.9547, 0.5748, 0.8913], ["Si", 0.4884, 0.9794, 0.6925], ["N", 0.784, 0.6376, 0.9605]]}, "definitions": "The barrier for holes is the channel's valence edge less the insulator's, and that for electrons is the insulator's conduction edge less the channel's. By our own rule, the glass's valence edge passes over one filled level for every 20 anions, which in oxides usually puts it 0.2 to 0.7 eV under the highest, and with nitrogen can put it further. Its conduction edge passes over up to as many empty levels that are spread over fewer than ten atoms.", "run_times": ["r²SCAN and HSE06 on the channel's crystal (4 atoms): 11 s on 16 vCPUs (Intel Xeon).", "melt, quench and vibrations of the glass with PET-MAD, 6 runs (127 atoms): 2,326 to 2,972 s each on 4 vCPUs (AMD EPYC).", "r²SCAN relaxation of the glass in the DFT code, 6 runs (127 atoms): 97 to 188 s each on 16 vCPUs (AMD EPYC, Intel Xeon).", "levels of the glass in the DFT code, once with HSE06 and twice with dielectric-dependent PBE0, 6 runs (127 atoms): 137 to 743 s each on 16 vCPUs (AMD EPYC, Intel Xeon).", "melt and quench of the insulator on the channel with PET-MAD, 10 runs (314 atoms): 1,447 to 2,770 s each on 16 vCPUs (AMD EPYC).", "r²SCAN relaxation of the stack in the DFT code, 10 runs (404 atoms): 305 to 1,534 s each on 16 vCPUs (AMD EPYC, Intel Xeon)."]}